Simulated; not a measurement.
{"formula": "Cs2KScCl6", "space_group": "Fm-3m", "property": "band gap under pressure", "method": {"name": "r²SCAN+rVV10, from cells of slightly less and more volume with the shape and atoms relaxed, at 0 K", "program": "dft", "known_error": "In our tests of r²SCAN on nine mostly stiff crystals without moments, the gap's dE/d ln V was on average 1.0 eV from the measured one and its dE/dP 7 meV per GPa, though a soft crystal's error per GPa can be many times that."}, "notes": ["The remaining notes are on the crystal's structure and ground state.", "The gap of a halide in r²SCAN+rVV10 is typically 25 to 35% too narrow, by our tests."], "caution": "Some of these results are doubtful; see the notes after them.", "values": {"gap_slope_with_pressure_meV_per_GPa": 42.9, "gap_slope_with_log_volume_eV": -0.98, "least_direct_gap_slope_with_log_volume_eV": -1.01, "hydrostatic_bulk_modulus_GPa": 22.9}, "structure": {"cell": {"a": 10.805}, "sites": [["Cs", "8c", 0.25, 0.25, 0.25], ["K", "4a", 0, 0, 0], ["Sc", "4b", 0.5, 0.5, 0.5], ["Cl", "24e", 0.2708, 0, 0]], "relaxed_in": "r²SCAN+rVV10", "starting_structure": "a calculated one from the Materials Project"}, "ground_state": {"method": "r²SCAN+rVV10", "program": "dft", "energy_above_hull_meV_per_atom": 0, "band_gap_eV": 4.55, "magnetic_order": "none"}, "notes_on_the_results": {"notes": ["With 2% less and more volume (steps of 0.02 in ln V), and the shape and atoms relaxed, the pressure changes by +0.48 and −0.43 GPa, which is a bulk modulus of 22.9 GPa.", "The r²SCAN+rVV10 gap changes by +20 meV when squeezed and by −19 meV when stretched, so dE/d ln V is −0.98 eV and dE/dP is 42.9 meV per GPa.", "The least direct gap changes by +20 meV when squeezed and by −20 meV when stretched, so its dE/d ln V is −1.01 eV and its dE/dP is 44.2 meV per GPa.", "A slope of under 1 eV in the volume is within the method's error, so even its sign is unsure."]}, "run_times": {"this_property": ["r²SCAN+rVV10 relaxation in a fixed cell, 3 runs (10 atoms, 5×5×5 k-mesh): from 8 s (2 steps) to 9 s (3 steps) on 16 vCPUs (AMD EPYC), summing to 25 s.", "r²SCAN+rVV10 single point with band energies, 3 runs (10 atoms, 3×3×3 k-mesh, bands at 9 k-points): 5 to 6 s each on 4 vCPUs (AMD EPYC), summing to 17 s.", "Together these used 7.8 vCPU-minutes."]}}